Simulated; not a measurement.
{"material": "amorphous Ti₁₈Si₉Te₇₃ oxide", "family": "optical oxide films and glasses", "design": {"base": "Te", "second": "Ti", "second_percent": 18, "third": "Si", "third_percent": 9, "fourth": null, "fourth_percent": 0}, "nominal_atomic_percent": {"O": 66.67, "Si": 3.0, "Te": 24.33, "Ti": 6.0}, "method": "One cell of this glass, which learned potentials quenched from the melt and DFT then relaxed. One cell's values scatter about the glass's. Springs kept the hot anions from pairing. So fast a quench leaves more disorder than a real glass has, and the composition may really crystallise or unmix. VASP then calculated the cells in r²SCAN+rVV10 at one k-point, without spin. A cell counts as relaxed if no force is over 0.15 eV/Å. A learned potential proposes how the ions follow a strain or a field, and directions in which it slides are pinned. That can leave one cell's modulus a fifth too high. The moduli are Voigt's averages, an upper bound. Neighbours are counted within 1.32 times the cation's usual distance to its three nearest anions, and their means are over the cations. The mean bond length averages each kind of bond's median. The formation energy is from the elements' crystals and molecules, whose runs had their own cutoff and k-meshes, with no correction. The electrons' responses are plain r²SCAN's. The spectrum is of independent electrons on a finer mesh, with the empty bands raised by HSE06's shift. Tauc's line is fitted where α is 30,000 to 200,000 per cm, and no gap is given where it ends well below the cells' lowest transitions. The index is at 633 nm, from ε∞ in a finite field, with that spectrum's dispersion.", "check_against_measurements": {"summary": "Against measurements on dense films and bulk glasses of oxides and oxynitrides, this method's mean error, and its root-mean-square error in a change, were: density 1% low and 5% (45 cases); Young's modulus 18% low and 21% (29 cases); index 1% high and 3% (34 cases); dielectric constant κ 3% low and 37% (76 cases); Tauc gap 13% low and 23% (31 cases, and 1 with no value). Over amorphous materials of all sorts, they were 1% high and 2% for 50 bond lengths, and 1% high and 13% for 53 coordination numbers. No formation energy or thermal conductivity was compared.", "properties": {"density": {"bar": "met", "least_change_taken_as_resolved": "12%"}, "Young's modulus": {"bar": "missed, with an error in a change of 21% (23% among films), against a bar of 11% and 64% for predicting no change", "least_change_taken_as_resolved": "26%"}, "refractive index": {"bar": "missed, with an error in a change of 4.1% among films, against a bar of 3.5% and 19% for predicting no change", "least_change_taken_as_resolved": "7%"}, "dielectric constant κ": {"bar": "missed, with an error in a change of 37% (45% among films), against a bar of 15% and 90% for predicting no change", "least_change_taken_as_resolved": "57%"}, "Tauc gap": {"bar": "missed, with an error in a change of 23%, against a bar of 9% and 39% for predicting no change", "least_change_taken_as_resolved": "26%"}, "mean bond length": {"bar": "missed, with an error in a change of 2.7% among films, against a bar of 2% and 22% for predicting no change", "least_change_taken_as_resolved": "4%"}, "mean coordination number": {"bar": "missed, with an error in a change of 13% (15% among films), against a bar of 10% and 69% for predicting no change", "least_change_taken_as_resolved": "17%"}}}, "atoms_in_the_cell": {"O": 66, "Si": 3, "Te": 24, "Ti": 6}, "density_g_per_cm3": 4.997, "youngs_modulus_gpa": 52.667, "mean_coordination": 4.182, "mean_bond_length_angstrom": 1.906, "formation_energy_ev_per_atom": -1.651, "static_dielectric_constant": 20.575, "refractive_index": 2.153, "tauc_gap_ev": 3.574, "bulk_modulus_gpa": 36.228, "shear_modulus_gpa": 20.938, "electronic_dielectric_constant": 4.368, "hse06_gap_between_levels_at_gamma_ev": 3.604, "failures": [], "structure_from_the_learned_potential": {"cubic_cell_side_angstrom": 11.296, "positions_angstrom": {"O": [[7.754, 3.371, 0.742], [5.247, 8.342, 4.5], [1.739, 5.891, 2.272], [9.203, 6.849, 0.634], [2.612, 10.967, 7.913], [0.613, 9.6, 3.325], [3.894, 6.488, 8.639], [0.172, 3.661, 2.139], [10.228, 4.003, 10.659], [7.843, 3.338, 5.063], [6.701, 6.114, 8.407], [4.717, 6.962, 11.016], [0.069, 9.808, 9.374], [6.358, 5.498, 1.085], [10.188, 7.1, 8.897], [11.03, 5.693, 6.685], [7.494, 11.151, 8.526], [0.602, 7.677, 10.927], [8.874, 0.622, 3.307], [9.141, 5.4, 4.034], [7.195, 10.38, 1.893], [2.834, 6.673, 4.542], [8.607, 5.113, 6.907], [0.456, 7.496, 4.821], [6.453, 8.169, 6.569], [6.928, 8.084, 0.498], [7.722, 7.594, 3.01], [4.552, 3.921, 8.086], [0.263, 1.163, 9.517], [4.452, 11.005, 5.554], [3.408, 2.128, 6.12], [2.509, 2.671, 1.326], [1.046, 5.345, 9.126], [3.332, 1.545, 10.566], [5.29, 3.492, 4.624], [8.268, 2.517, 7.75], [7.607, 9.876, 4.431], [4.852, 11.003, 9.048], [6.454, 6.008, 4.959], [3.604, 1.611, 3.547], [0.165, 1.14, 3.089], [2.509, 11.246, 1.753], [3.125, 4.367, 10.471], [9.819, 1.704, 0.863], [4.602, 10.424, 0.121], [2.714, 8.43, 1.808], [7.674, 4.145, 9.57], [0.819, 4.509, 4.603], [0.022, 8.966, 7.014], [5.918, 1.7, 6.722], [6.249, 1.56, 10.688], [10.956, 3.194, 7.621], [8.949, 7.837, 5.729], [2.899, 9.175, 4.117], [8.93, 9.335, 10.786], [6.264, 0.816, 3.833], [3.226, 8.715, 9.666], [2.463, 5.353, 6.833], [3.359, 8.588, 6.695], [9.918, 0.511, 7.268], [5.012, 7.391, 2.262], [5.78, 8.464, 9.148], [5.153, 3.199, 1.745], [11.205, 7.601, 2.186], [11.135, 10.556, 0.69], [2.243, 2.896, 8.515]], "Si": [[7.451, 11.103, 3.331], [5.789, 6.997, 0.911], [4.428, 7.645, 9.602]], "Te": [[10.564, 5.019, 8.53], [3.142, 10.64, 9.947], [4.272, 9.138, 2.748], [6.252, 10.998, 10.415], [4.32, 7.167, 5.741], [11.043, 6.361, 0.779], [7.332, 7.869, 8.183], [3.928, 1.381, 1.678], [2.793, 10.328, 6.012], [7.823, 0.847, 6.963], [9.944, 2.188, 2.682], [10.104, 10.786, 10.419], [1.819, 4.116, 2.944], [1.944, 2.869, 10.587], [6.739, 4.479, 3.886], [0.557, 7.983, 8.976], [4.109, 2.04, 7.856], [9.591, 4.267, 5.391], [7.07, 4.213, 7.731], [10.501, 8.885, 5.361], [5.935, 3.821, 0.168], [0.281, 1.403, 7.65], [8.524, 8.599, 1.445], [8.879, 2.734, 10.579]], "Ti": [[0.798, 10.933, 2.205], [4.906, 1.633, 4.888], [1.568, 7.823, 3.116], [2.979, 4.901, 8.579], [7.313, 8.061, 4.688], [1.261, 5.89, 5.651]]}}, "structure_relaxed_by_dft": {"cubic_cell_side_angstrom": 11.427, "positions_angstrom": {"O": [[7.726, 3.521, 0.701], [5.499, 8.356, 4.693], [1.736, 6.233, 2.398], [9.013, 7.042, 0.635], [2.689, 11.048, 7.917], [0.491, 9.786, 3.217], [3.926, 6.474, 8.81], [0.252, 3.879, 2.107], [10.178, 4.111, 10.839], [8.085, 3.398, 5.148], [6.804, 6.175, 8.278], [4.824, 6.969, 11.138], [10.92, 9.766, 9.287], [6.307, 5.656, 1.293], [10.365, 7.028, 8.868], [11.291, 5.638, 6.64], [7.568, 11.373, 8.753], [0.215, 7.784, 11.107], [8.934, 0.701, 3.329], [9.293, 5.47, 4.11], [7.191, 10.548, 2.033], [3.22, 6.542, 4.919], [8.869, 5.062, 7.007], [0.658, 7.532, 4.753], [6.933, 8.458, 6.791], [6.832, 8.314, 0.655], [7.68, 7.761, 3.12], [4.672, 3.892, 8.292], [0.301, 1.03, 9.483], [4.415, 11.177, 5.502], [3.544, 2.223, 6.235], [2.47, 2.484, 1.3], [1.136, 5.402, 9.227], [3.317, 1.399, 10.62], [5.529, 3.527, 4.77], [8.322, 2.51, 7.858], [7.794, 10.078, 4.537], [4.896, 11.05, 9.16], [6.671, 6.013, 5.184], [3.725, 1.863, 3.604], [0.11, 1.137, 2.891], [2.667, 11.362, 2.108], [3.118, 4.254, 10.652], [9.741, 1.676, 0.817], [4.551, 10.548, 0.112], [2.457, 8.801, 1.531], [7.701, 4.246, 9.587], [1.164, 4.522, 4.585], [0.353, 8.587, 7.116], [5.998, 1.667, 6.846], [6.205, 1.579, 10.826], [11.129, 3.116, 7.64], [9.277, 7.906, 5.645], [2.893, 8.948, 3.981], [8.911, 9.732, 11.17], [6.346, 0.87, 3.97], [3.334, 8.764, 9.803], [2.476, 5.159, 7.018], [3.604, 8.703, 6.754], [9.994, 0.501, 7.275], [4.755, 7.599, 2.236], [5.853, 8.443, 9.232], [5.109, 3.315, 1.729], [11.05, 7.705, 2.213], [0.088, 10.807, 0.435], [2.321, 2.858, 8.636]], "Si": [[7.511, 11.291, 3.452], [5.734, 7.164, 1.028], [4.497, 7.658, 9.726]], "Te": [[10.853, 5.046, 8.496], [3.203, 10.688, 10.054], [4.009, 9.377, 2.527], [6.272, 11.178, 10.541], [4.661, 7.243, 5.948], [10.788, 6.483, 0.802], [7.501, 7.9, 8.447], [4.004, 1.466, 1.787], [2.881, 10.361, 6.123], [7.848, 0.831, 7.113], [9.991, 2.151, 2.602], [10.172, 11.005, 10.537], [1.891, 4.369, 2.796], [1.967, 2.733, 10.678], [6.949, 4.558, 4.042], [0.459, 8.112, 9.17], [4.166, 2.059, 7.992], [9.849, 4.331, 5.425], [7.22, 4.256, 7.717], [10.872, 8.855, 5.495], [5.926, 4.065, 0.239], [0.247, 1.318, 7.632], [8.429, 8.849, 1.586], [8.836, 2.885, 10.634]], "Ti": [[0.866, 11.073, 2.097], [4.983, 1.721, 5.005], [1.366, 8.027, 2.895], [3.043, 4.878, 8.748], [7.473, 8.291, 4.821], [1.588, 5.893, 5.69]]}}, "run_times": ["melt and quench on the learned potential PET-MAD-S 1.6 (with VASP's single points, to correct its pressure), 6 runs (99 to 102 atoms): 4,023 to 10,634 s each on 4 vCPUs (AMD EPYC, Intel Xeon).", "r²SCAN+rVV10 relaxation in VASP, 6 runs (99 to 102 atoms): 638 to 6,025 s each on 16 vCPUs (AMD EPYC, Intel Xeon).", "r²SCAN response to a field in VASP, 4 runs (99 to 102 atoms): 1,333 to 1,956 s each on 16 vCPUs (AMD EPYC, Intel Xeon).", "r²SCAN+rVV10 force constants in VASP, 4 runs (99 to 102 atoms): 480 to 849 s each on 16 vCPUs (AMD EPYC, Intel Xeon).", "r²SCAN+rVV10 elastic constants in VASP, 6 runs (99 to 102 atoms): 716 to 1,315 s each on 16 vCPUs (AMD EPYC, Intel Xeon).", "HSE06 levels in VASP, 4 runs (99 to 102 atoms): 132 to 246 s each on 16 vCPUs (AMD EPYC, Intel Xeon).", "r²SCAN optical spectrum in VASP, 4 runs (99 to 102 atoms): 394 to 888 s each on 16 vCPUs (AMD EPYC, Intel Xeon)."]}